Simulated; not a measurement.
{"property": "XPS core-level shifts at a defect", "host": "bulk hexagonal BN", "formula": "BN", "space_group": "P6_3/mmc", "defect": "B on a site of N next to Si on a site of B", "symbol": "B_N–Si_B(+1)", "charge": 1, "series": ["Core-level shifts of Si in bulk hexagonal BN", "Core-level shifts of the host's atoms around a guest on a site of B next to B on a site of N in bulk hexagonal BN"], "method": "Every value is calculated by DFT, and not measured, in the plane-wave PAW program VASP 6.6.1. The cell has 168 sites, on the measured lattice (Wyckoff, Crystal Structures, volume 1, 1963), with one mean-value k-point, a cutoff of 410 eV and the PAW files B_GW, N and Si_GW. The start is the lowest state of this charge in an earlier search of many sites, shapes and spins, in r²SCAN and HSE06. Its relaxation is in the meta-GGA r²SCAN, as a closed shell. That state's bonds, charges and core levels are used to choose at most three atoms, within 5.5 Å of the defect. On that structure, r²SCAN, the screened hybrid HSE06 and the GGA PBEsol give each one's binding energy as the difference of two total energies (ΔSCF), without and with a whole core hole. Its electron leaves the cell, the valence electrons relax, and the atoms and the other core electrons are held. The hole has no spin, and there is no spin–orbit coupling. Such an energy holds a constant of the PAW file, so only its shift is given, from a reference in the same supercell. Our own code aligns each cell with the perfect one by its far atoms' core levels, and takes out the potential of a charged defect's images, as Kumagai and Oba's point charges (Phys. Rev. B 89, 195205) in the crystal's calculated static permittivity. Bader charges are from critic2, with the smooth valence density summed in the whole density's basins, so they can differ from all-electron ones. The warm-ups start from neutral atoms' density, which in a charged cell draws a harmless warning from VASP's mixer (BRMIX).", "definitions": "A positive shift is to a higher binding energy. It's that between two peaks of one sample, with one Fermi level, in the limit of few defects. A defect that moves the Fermi level also moves all the peaks together, which isn't counted. A charged defect's own potential is counted, with no screening by free carriers or by a nearby defect of the other sign. The initial-state part is from the Kohn–Sham core level in the ground state, and the screening part is the rest, which is negative where the electrons screen the hole better than at the reference. The final state is the one that an SCF with a closed shell reached, and there are no satellites, widths or intensities. Few atoms lie beside a dilute defect, so a shift doesn't show that its peak could be seen. A small v is a vacancy.", "lab_check": "This method missed its lab check, whose mark was a mean miss of 25%. On 36 shifts of a host's atom with one or two known bonds changed, r²SCAN's mean miss was 0.63 eV, or 56% of the measured shifts' mean size (59% in HSE06 and 52% in PBEsol). Of the 34 that were measured at 0.3 eV or more, it gave 33 the right sign and 1 almost no shift, but it gave the smaller shift of Si–H in silicon the wrong sign. All are lines of O, C, Si, Ge or As, so no metal's line was checked, and none was measured at a lone defect in a bulk crystal. They are of the same bond at a surface, at an interface or in a film, where its strain, screening and charge differ. Our shift was too large in 13 of the 14 where our defect was charged (mostly O–H), and too small in 15 of the 22 where it was neutral. On 6 shifts between two forms of a guest, mostly in heavily doped or implanted samples, r²SCAN's mean miss was 2.55 eV (89%), with every sign right. Most of that miss is from two shifts in SiO₂ between forms of opposite charge, which it made about 2.5 times too large.", "known_error": "In our tests in r²SCAN, a cell about twice as large moved 35 shifts at 16 charged defects by a mean 0.02 eV (1.5% of their mean size) and at most 0.08, and 12 shifts at 6 neutral ones by a mean 0.04 eV (6%) and at most 0.15, at a deep defect in silicon. A cutoff of 600 eV with harder PAW files for the light elements moved 20 shifts by a mean 0.01 eV (0.7%). Like atoms' core levels in the perfect cells differ by up to 0.04 eV, and mostly by under 0.01, so a shift of under 0.1 eV means little. Searching 61 defects again, with three times the random moves, found a lower state at 7 of their 183 stable charges (4%).", "notes": ["In our tests on a few gas molecules, the frozen core of this PAW file for Si made Si 2p shifts about 10% larger than all-electron ΔSCF's in PySCF with bonds to F or Cl, and about 20% with bonds to O.", "In our test on one pair of gas molecules, the frozen core of this PAW file for B made the B 1s shift 7% larger than all-electron ΔSCF's in PySCF."], "lines": [{"line": "Si 2p", "atom": "Si2", "which": "the defect's own Si", "neighbours_in_r²SCAN": "3 N at 1.70 to 1.92 Å and 1 B at 1.85 Å", "Bader_charge_in_r²SCAN_e": 2.78, "against": "the line of Si_B(+1) in the same crystal", "shift_eV": {"r²SCAN": -0.91, "HSE06": -0.87, "PBEsol": -0.88}, "agreement_between_methods": "The three methods agree on the sign. They span 0.04 eV, or 5% of their mean size.", "parts_in_r²SCAN_eV": {"initial_state": -0.61, "screening": -0.3}, "alignment_and_images_included_in_r²SCAN_eV": -0.02, "reference_sites_in_r²SCAN": [{"neighbours": "4 N at 1.66 to 1.96 Å", "Bader_charge_e": 3.06}]}, {"line": "B 1s", "atom": "B1", "which": "part of the defect itself, on no site of B's own or sharing one", "neighbours_in_r²SCAN": "2 B at 1.57 Å and 1 Si at 1.85 Å", "Bader_charge_in_r²SCAN_e": -1.27, "against": "the line of B in the perfect crystal", "note": "With the hole the far atoms feel only part of the charge that they do of a hole in the perfect crystal (55% in r²SCAN). So some charge may have fallen towards that hole, or another final state may lie close by, and this shift is less sure.", "shift_eV": {"r²SCAN": -2.54, "HSE06": -2.25}, "no_value": {"PBEsol": "With the core hole, the far atoms feel about half of the usual charge or less, by a rough test of ours. So unless a filled defect level is only polarised, the valence band may have given the defect much of an electron, leaving a hole spread over the cell, whose energy this cell can't give."}, "agreement_between_methods": "The two methods agree on the sign. They span 0.29 eV, or 12% of their mean size.", "parts_in_r²SCAN_eV": {"initial_state": -1.63, "screening": -0.91}, "alignment_and_images_included_in_r²SCAN_eV": 0.77, "reference_sites_in_r²SCAN": [{"neighbours": "3 N at 1.45 Å", "Bader_charge_e": 2.22}]}, {"line": "N 1s", "atom": "N6", "which": "the N whose bonds the defect changes most, or one of several such, which is on or near a site of its own, 1.6 Å from the nearest part of the defect", "neighbours_in_r²SCAN": "2 B at 1.45 to 1.46 Å and 1 Si at 1.70 Å", "Bader_charge_in_r²SCAN_e": -2.23, "against": "the line of N in the perfect crystal", "shift_eV": {"r²SCAN": 0.6, "HSE06": 0.62, "PBEsol": 0.59}, "agreement_between_methods": "The three methods agree on the sign. They span 0.03 eV, or 5% of their mean size.", "parts_in_r²SCAN_eV": {"initial_state": 0.86, "screening": -0.26}, "alignment_and_images_included_in_r²SCAN_eV": 0.76, "reference_sites_in_r²SCAN": [{"neighbours": "3 B at 1.45 Å", "Bader_charge_e": -2.22}]}], "structure_in_r²SCAN": {"shape": "One B lies 0.31 Å from a 3-fold site of N, with 2 B at 1.57 Å and 1 Si at 1.85 Å. One Si lies between the sites, with 3 N at 1.70 to 1.92 Å and 1 B at 1.85 Å. A 3-fold site of B is empty, 1.67 Å from the B and 1.10 Å from the Si. Those two atoms are 1.85 Å apart.", "largest_force_eV_per_Å": 0.03, "triplet_above_the_closed_shell_at_this_structure_and_k_point_eV": 1.86, "nearest_and_most_shifted_atoms": {"columns": "atom, x, y and z (Å from the defect's middle), Bader charge (e), and initial-state shift (eV; B 1s, N 1s and Si 2p) from its own site in the perfect crystal, or for one of the defect's own atoms from its reference", "rows": ["B1 0.952 -0.539 0.210 -1.27 -1.63", "Si2 -0.466 0.268 -0.656 +2.78 -0.61", "B3 0.782 -2.061 0.559 +1.81 -0.47", "B4 2.193 0.366 0.538 +1.79 -0.52", "N5 -1.794 -0.547 0.022 -2.23 +0.86", "N6 -0.418 1.826 0.022 -2.23 +0.86", "N7 -0.517 0.292 -2.574 -2.31 +2.76", "N8 2.080 -2.685 0.539 -2.18 +0.75", "N9 3.385 -0.437 0.530 -2.18 +0.73", "B10 -2.985 0.237 0.258 +2.22 +0.88", "B11 -1.695 2.464 0.261 +2.22 +0.88", "B12 -1.725 -1.969 0.344 +2.23 +0.95", "B13 0.854 2.480 0.330 +2.23 +0.94", "B14 0.792 -0.464 -2.817 +2.21 +1.72", "N15 2.124 1.786 0.498 -2.22 +0.59", "N16 -0.484 -2.712 0.522 -2.22 +0.60", "B17 -0.505 1.784 -2.869 +2.21 +1.65", "B18 -1.803 -0.465 -2.867 +2.21 +1.64", "N19 2.004 0.280 -2.885 -2.21 +1.13", "N20 0.753 -1.886 -2.881 -2.21 +1.13", "N21 0.751 2.452 -2.926 -2.22 +1.09"]}, "references": {"Si_B(+1)": "One Si lies 0.85 Å from a 3-fold site of B, with 4 N at 1.66 to 1.96 Å."}, "primitive_cell_Å": ["2.5040 0.0000 0.0000", "-1.2520 2.1685 0.0000", "0.0000 0.0000 6.6610"], "supercell_matrix": [[-2, 3, -1], [-2, 3, 1], [5, 3, -1]], "nearest_image_Å": 12.8}, "run_times": ["r²SCAN relaxation in VASP, with core levels and a triplet's single point, 2 runs (168 atoms): 327 to 610 s each on 16 vCPUs (AMD EPYC).", "r²SCAN relaxation of the perfect cell in VASP, with core levels (168 atoms): 107 s on 16 vCPUs (AMD EPYC).", "r²SCAN single point in VASP, and its Bader charges in critic2, 3 runs (168 atoms): 154 to 213 s each on 16 vCPUs (AMD EPYC, Intel Xeon).", "r²SCAN single points without a core hole and with each, in VASP, from a semilocal warm-up, 4 runs (168 atoms): 156 to 498 s each on 16 vCPUs (AMD EPYC, Intel Xeon).", "HSE06 single point without a core hole, in VASP, from a semilocal warm-up, 3 runs (168 atoms): 444 to 606 s each on 16 vCPUs (Intel Xeon).", "HSE06 single point with a core hole, in VASP, from a semilocal warm-up, 6 runs (168 atoms): 361 to 479 s each on 16 vCPUs (AMD EPYC, Intel Xeon).", "PBEsol single points without a core hole and with each, in VASP, from a semilocal warm-up, 4 runs (168 atoms): 129 to 320 s each on 16 vCPUs (AMD EPYC, Intel Xeon).", "PBEsol single point without a core hole, in VASP, from a semilocal warm-up (168 atoms): 57 s on 16 vCPUs (AMD EPYC)."]}